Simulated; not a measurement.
{"formula": "BaMgCuSn2", "space_group": "I-4m2", "property": "electric field gradients and quadrupole couplings", "method": {"name": "r²SCAN", "program": "dft", "known_error": "In our tests on 74 crystals, 83 quadrupole couplings of various elements lay typically 10% from the measured ones, and within 25% four times in five, though small ones can be far off."}, "notes": ["The gradients are for atoms at rest. Vzz is the tensor's principal value of largest size. A coupling is the size of eQVzz/h, for the isotope's tabulated quadrupole moment Q (Stone, IAEA, INDC(NDS)-0833, 2021).", "Spin–orbit coupling is left out, which can move the gradients at and beside Sn. In our tests it moved some heavy elements' by next to nothing, and Bi's in Bi₂Se₃ by over half."], "caution": "Some of these results are doubtful; see the notes after them.", "structure": {"cell": {"a": 4.725, "c": 11.869}, "sites": [["Ba", "2a", 0, 0, 0], ["Mg", "2c", 0, 0.5, 0.25], ["Cu", "2d", 0, 0.5, 0.75], ["Sn", "4e", 0, 0, 0.3766]], "relaxed_in": "r²SCAN", "starting_structure": "a calculated one from the Alexandria database"}, "values": {"sites": {"Ba": {"Vzz_1e21_V_per_m2": 3.38, "asymmetry": 0.0, "isotope": "137Ba", "quadrupole_coupling_size_MHz": 19.3, "highest_NQR_line_MHz": 9.65}, "Mg": {"Vzz_1e21_V_per_m2": -0.73, "asymmetry": 0.0, "isotope": "25Mg", "quadrupole_coupling_size_MHz": 3.51, "highest_NQR_line_MHz": 1.05}, "Cu": {"Vzz_1e21_V_per_m2": -0.69, "asymmetry": 0.0, "Vzz_axis": "along c", "isotope": "63Cu", "quadrupole_coupling_size_MHz": 3.65, "highest_NQR_line_MHz": 1.82}, "Sn": {"Vzz_1e21_V_per_m2": -12.1, "asymmetry": 0.95}}}, "ground_state": {"method": "r²SCAN", "program": "dft", "energy_above_hull_meV_per_atom": 68, "magnetic_order": "none"}, "notes_on_the_results": {"notes": ["By Löwdin's projections, Cu's d orbitals hold 9.78 electrons, and dxy + dx²−y² − (dxz + dyz)/2 − dz² is +0.01, with z along the axis of Vzz. These counts move charge from anions to cations, so they compare only between sites with like neighbours, and to about 0.03 electron. A positive imbalance makes Vzz more positive, but uneven p orbitals, which aren't counted, often outweigh it.", "At Ba, Mg and Sn, a coarser mesh of k-points may change the gradient by up to a quarter, or by 0.04 × 10²¹ V/m² where it is small.", "Where the asymmetry is near 1, Vzz's sign and axis say little."]}, "run_times": {"this_property": ["r²SCAN single point with electric field gradients, 2 runs (5 atoms): 35 s (1,600 k-points) and 58 s (3,087 k-points) on 4 vCPUs (AMD EPYC).", "r²SCAN single point (5 atoms, 864 k-points): 28 s on 4 vCPUs (AMD EPYC).", "Together these used 8.1 vCPU-minutes."]}}